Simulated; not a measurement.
{"formula": "Y2CoSi3", "space_group": "Fmmm", "property": "Bader charges", "method": {"name": "r²SCAN, with Bader's analysis of the density", "program": "our DFT code", "known_error": "In our tests on over 100 crystals, our DFT code's and VASP's mean charges of an element differed by 0.01 e in the median, and by about 0.3 e at most, in perchlorates, where our DFT code's match a calculation with all the electrons."}, "notes": ["A Bader charge is not an oxidation state: in a salt it's usually smaller, and in an alloy it also counts how the atoms share the space.", "Our own script averages the atoms' charges, and gives any maximum of the density on a bond between two like atoms of a non-metal or metalloid to those atoms.", "Electrons between the atoms, as in an electride, count as an atom's unless the density has a maximum there.", "The remaining notes are on the crystal's structure and ground state.", "r²SCAN puts the magnetic metals Cr, Fe and Co too low in energy beside many of their compounds, so one that has been made can seem unstable, most of all where that element is among its competing phases."], "caution": "The crystal's structure or ground state is in some doubt; see the notes after the results.", "structure": {"cell": {"a": 7.948, "b": 8.107, "c": 13.73}, "sites": [["Y", "8f", 0.25, 0.25, 0.25], ["Y", "8h", 0, 0.2492, 0], ["Co", "8i", 0, 0, 0.1658], ["Si", "8i", 0, 0, 0.3272], ["Si", "16n", 0.241, 0, 0.0864]], "relaxed_in": "r²SCAN", "starting_structure": "a calculated one from the Alexandria database"}, "values": {"mean_charges_e": {"Y": 1.71, "Co": -1.02, "Si": -0.8}, "mean_basin_volumes_Å3": {"Y": 15.2, "Co": 18.0, "Si": 20.7}}, "ground_state": {"method": "r²SCAN", "program": "our DFT code", "energy_above_hull_meV_per_atom": 27, "magnetic_order": "antiferromagnetic", "kind_of_order_is_decided_in_this_method": false}, "notes_on_the_results": {"notes": ["The remaining notes are on the crystal's structure and ground state.", "The magnetic order is undecided, since the lowest states are too close to rank with confidence. Only some starts reach its moments, and DFT often gives such a metal moments that the real one lacks, so this one's may not be real."]}, "run_times": {"this_property": ["Our DFT code, r²SCAN single point with Bader charges (24 atoms, 192 k-points, spin-polarised): 58 s on 16 vCPUs (AMD EPYC)."]}}